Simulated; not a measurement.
{"formula": "Ir5ZnIn2B2", "space_group": "P4/mbm", "property": "vacancy", "of": {"defect": "B vacancy", "charge": 0}, "method": {"name": "r²SCAN supercell, relaxed in a fixed cell", "program": "dft", "known_error": "In 25 pure metals the vacancy's energy was 0.3 eV from the measured one on average and up to 1.1 eV off; no alloy or metallic compound was checked, and of magnetic compounds only two oxides, whose O vacancies were 0.3 and 0.9 eV too high."}, "notes": ["It is in a supercell of 80 atoms that repeats every 11.2 Å.", "In the compound the chemical potential of B is at most its element's, and wherever it is lower, the vacancy costs less by as much.", "The values leave out spin–orbit coupling."], "caution": "Some of these results are doubtful; see the notes after them.", "structure": {"cell": {"a": 9.559, "c": 2.957}, "sites": [["Ir", "2c", 0, 0.5, 0.5], ["Ir", "8j", 0.0705, 0.2166, 0.5], ["Zn", "2a", 0, 0, 0], ["In", "4g", 0.1779, 0.6779, 0], ["B", "4g", 0.3736, 0.8736, 0]], "relaxed_in": "r²SCAN", "starting_structure": "a calculated one from the Alexandria database"}, "values": {"formation_energy_with_its_atom_put_in_its_element_eV": 0.05, "the_same_with_no_atom_moved_eV": 0.64, "element_as": "α-rhombohedral B (space group R-3m)", "change_of_net_moment_muB": 0.0}, "ground_state": {"method": "r²SCAN", "program": "dft", "energy_above_hull_meV_per_atom": 58, "magnetic_order": "none"}, "notes_on_the_results": {"notes": ["The energy with no atom moved is rough, since it adds the gain by relaxing as found on the relaxation's coarser k-points.", "Relaxing moves the nearest atoms: 6 Ir by 0.06 Å outwards.", "The final run's finer k-points lowered the vacancy's energy by 0.15 eV, which is included. One In lies 6.8 Å away, about as far as the supercell reaches, yet its bond to one Ir, which is 6.7 Å from the defect, goes from 2.84 to 2.97 Å. So the distortion may be that of the defect and its copies together, and a lone one's may differ. A learned potential (PET-OMat) gave DFT its first guess, and found no other low minimum by pushing the atoms around this vacancy."]}, "run_times": {"this_property": ["The learned potential PET-OMat, relaxations of a supercell with a vacancy (79 atoms, 1 defect position): 36 s on 16 vCPUs (AMD EPYC).", "r²SCAN relaxation in a fixed cell, 2 runs (3×3×3 k-mesh, 5 steps): 2.2 min (80 atoms) and 3.8 min (79 atoms) on 16 vCPUs.", "r²SCAN single point, 6 runs: from 23 s (20 atoms, 500 k-points) to 6.3 min (80 atoms, 5×5×5 k-mesh) on 16 vCPUs (Intel Xeon), summing to 19 min.", "r²SCAN single point (20 atoms, 108 k-points): 20 s on 4 vCPUs (Intel Xeon).", "Together these used 6.8 vCPU-hours.", "Its runs, timed or not, include those on the perfect crystal, but not any shared ones behind its element's energy."]}}